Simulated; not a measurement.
{"material": "amorphous SiO₂/largely crystalline HfO₂ with an oxide layer of 75% Pm and 25% Sn", "family": "dipole layers between amorphous silica and largely crystalline hafnia", "design": {"dopant": "Sn", "codopant": "Pm", "share": 75}, "added_cations_1e14_per_cm2": {"Pm": 5.44, "Sn": 1.81}, "method": "Learned potentials made this structure. NEP89 quenched the two films, and PET-MAD relaxed them, and then, with every mass set to 25 u, melted the middle of the stack at 5000 K, held it at 3200 K for 4.5 ps, cooled it to 1400 K in 9 ps and then to 100 K, and relaxed it. r²SCAN in our DFT code at 500 eV (PAW, Γ point, dipole correction) then relaxed it for up to 12 steps, towards 0.12 eV/Å. Atoms tagged 0 stayed where the potentials put them, and those tagged 2 moved as one body. The undoped stacks' and crystalline oxides' values were calculated beforehand in our DFT code, with the same PAW files. A threshold shift is the vacuum step of a blank, which is the same stack with a layer of HfO₂, less this stack's. The learned potential is poor for open 4f shells, so it melted La in place of Pm, and only the DFT relaxation tells the two apart. There Pm is trivalent, with its 4f electrons held in the core, so their levels are left out of the gap.", "check_against_measurements": "This method missed its check: for six elements, differences between mean shifts were 0.32 V off, where 0.25 was allowed and predicting no change gives 0.44. That supports a large change's direction, and not its size. The other quantities are unchecked. No measured shift was compared for Pm. No measured shift was compared for Sn.", "limits": "There is no silicon channel, gate metal or fixed charge, and the layer was put at the interface by hand. The potentials have no explicit long-range electrostatics. PET-MAD's energies favour large dipoles more than r²SCAN's do, so it probably exaggerates differences between layers. The slab's free faces can set its gap. The melt's height is fixed by an assumed volume for each oxide, which the added thickness mostly repeats.", "note": "This is one small glass. Its step scatters from glass to glass by 0.6 to 1.2 V, depending on the layer, so only the mean of many is a prediction. A state's shares are as our DFT code divides it among the atoms, and another division would give other shares.", "caution": "Some of these results are doubtful; see the notes after them.", "zero_of_the_shifts": "The blank only adds HfO₂ to HfO₂, which should shift nothing, yet its vacuum step lies 0.26 ± 0.05 V from that of the stack with no layer, for an unknown cause. So the zero of these shifts is unsure by about that much, and those from the blank were mostly more negative than the measured ones.", "threshold_shift_of_all_cells_V": {"mean": -0.425, "standard_error": 0.08, "cells": 123, "mean_from_the_stack_with_no_layer": -0.168}, "r2SCAN": {"vacuum_step_hafnia_less_silica_eV": -1.667, "slab_gap_eV": 4.013, "highest_filled_state_shares": {"Si": 0.02, "O": 0.95, "Hf": 0.0, "Pm": 0.02, "Sn": 0.01}, "lowest_empty_state_shares": {"Si": 0.0, "O": 0.47, "Hf": 0.41, "Pm": 0.01, "Sn": 0.11}, "threshold_shift_V": 0.04, "largest_force_left_eV_per_angstrom": 0.51, "dopants": {"Pm": {"effective_coordination_number": 5.42, "oxygen_bond_angstrom": 2.37, "share_of_its_oxygens_on_Si": 0.55, "share_of_its_oxygens_on_Hf": 0.45}, "Sn": {"effective_coordination_number": 5.32, "oxygen_bond_angstrom": 2.027, "share_of_its_oxygens_on_Si": 0.27, "share_of_its_oxygens_on_Hf": 0.73}}, "Si_O_Si_bridges": 41, "oxygens_on_one_Si": 14, "O_O_bonds": 0}, "structure_from_the_learned_potentials": {"cell_angstrom": [10.5, 10.5, 29.0], "elements": "Si Si O O Si O O Si O Si Si Si O O O O Si Si O O O O Si O O O O O Si O Si O O O O O Si O Si O Si O O O O O O O O O Si O Si Si Si Si O Si O O O O O Si Si O O O O O O Si O O O O O O Hf O O O O O Hf O O Hf O Hf O O Hf O O O Hf Hf O Hf Hf O O Hf O O O O Hf Hf O Hf Hf Hf O O O O Hf O O O O O O O Hf O Hf Hf O O Hf O O O O Hf Hf Hf O Hf O O O Pm O O Pm Pm O O O Pm O O O Pm O O Sn O O Pm Sn", "tags": "100111101110010111010010101001011010100111000111111010001110000100111010112212212112222221111121121222211212222121211112221111112122212121211122111111111111111111111", "positions_angstrom": [[5.095, 3.831, 10.916], [10.06, 7.42, 6.112], [2.42, 7.739, 7.251], [3.754, 8.117, 9.577], [0.91, 10.236, 14.364], [0.693, 3.352, 9.377], [6.667, 5.959, 9.705], [6.4, 3.985, 6.659], [3.527, 9.322, 11.913], [0.378, 9.557, 11.574], [8.72, 0.939, 11.713], [7.18, 6.887, 5.806], [9.618, 8.591, 7.164], [0.733, 8.087, 12.022], [2.889, 2.609, 8.175], [0.878, 9.66, 10.014], [0.911, 2.556, 10.792], [7.352, 4.491, 9.438], [6.654, 5.325, 5.716], [1.534, 3.261, 12.086], [2.307, 5.9, 5.455], [6.117, 7.909, 5.075], [4.542, 8.812, 10.827], [0.992, 3.598, 6.649], [4.025, 4.331, 9.825], [8.722, 7.001, 5.246], [10.408, 5.725, 11.516], [6.251, 1.048, 8.222], [8.091, 9.01, 7.529], [4.496, 2.86, 11.997], [3.432, 8.661, 8.101], [2.004, 1.334, 10.356], [1.006, 0.144, 12.722], [0.709, 1.144, 8.096], [6.362, 3.359, 10.062], [4.889, 4.062, 7.228], [8.955, 5.13, 11.825], [2.571, 5.163, 7.929], [4.986, 8.916, 5.7], [2.515, 6.125, 12.011], [1.646, 0.263, 9.116], [0.764, 6.145, 13.934], [0.806, 8.001, 5.208], [0.138, 6.085, 6.873], [6.625, 2.439, 6.077], [3.821, 6.273, 15.282], [7.539, 1.044, 10.612], [5.472, 5.173, 11.854], [9.962, 1.941, 11.301], [8.643, 4.406, 10.384], [6.411, 6.403, 11.247], [2.778, 10.134, 8.093], [1.023, 6.546, 12.347], [1.266, 2.675, 7.984], [3.678, 4.028, 8.295], [6.469, 0.862, 6.598], [5.652, 7.781, 11.436], [2.655, 6.089, 16.374], [8.191, 1.236, 13.216], [7.447, 4.266, 7.858], [7.717, 10.283, 6.542], [4.834, 8.659, 7.307], [3.55, 8.438, 5.014], [6.723, 0.175, 9.528], [1.484, 5.181, 6.703], [7.299, 7.582, 7.292], [2.457, 10.127, 14.748], [7.73, 9.489, 9.025], [9.306, 9.919, 11.601], [5.354, 0.035, 5.673], [5.392, 10.1, 10.245], [2.321, 7.546, 5.636], [2.764, 9.32, 17.978], [6.065, 8.021, 16.59], [3.652, 4.358, 23.935], [6.097, 7.853, 23.983], [4.632, 4.099, 19.549], [6.416, 6.101, 22.171], [7.533, 0.853, 22.451], [5.967, 2.818, 14.705], [3.696, 6.098, 21.975], [8.588, 6.632, 15.319], [2.696, 7.885, 20.208], [8.95, 9.6, 21.974], [7.534, 4.352, 22.457], [8.904, 7.853, 23.932], [3.65, 0.854, 23.926], [2.285, 7.85, 22.453], [6.092, 0.848, 23.976], [0.485, 3.997, 17.706], [5.34, 10.386, 13.98], [5.757, 4.416, 16.873], [6.433, 0.67, 18.156], [7.82, 7.855, 20.293], [8.898, 0.855, 23.927], [9.749, 3.869, 16.127], [1.115, 8.109, 18.278], [10.198, 6.1, 23.56], [0.232, 6.057, 18.138], [2.285, 4.352, 22.457], [4.95, 9.598, 23.554], [6.415, 2.603, 22.169], [1.17, 9.601, 22.173], [6.342, 4.624, 18.72], [8.008, 0.753, 20.289], [6.096, 4.348, 23.986], [5.334, 0.691, 16.507], [8.944, 2.606, 21.975], [4.947, 6.099, 23.562], [2.282, 0.853, 22.455], [3.695, 2.609, 21.976], [9.291, 6.045, 19.734], [7.537, 7.85, 22.456], [3.204, 2.62, 19.795], [1.166, 6.1, 22.166], [7.08, 2.612, 18.577], [5.537, 9.444, 19.082], [1.672, 7.408, 16.222], [8.736, 2.63, 19.783], [8.902, 4.358, 23.932], [3.698, 9.598, 21.97], [1.165, 2.601, 22.165], [2.428, 0.814, 20.372], [7.87, 6.064, 18.258], [2.33, 4.449, 20.375], [10.113, 4.15, 19.601], [9.693, 0.271, 17.098], [4.583, 1.3, 19.014], [10.197, 9.6, 23.562], [3.586, 5.987, 19.842], [0.847, 7.848, 23.982], [0.841, 0.853, 23.984], [4.947, 2.601, 23.561], [5.459, 6.504, 19.264], [0.845, 4.349, 23.983], [7.718, 4.409, 20.335], [3.654, 7.852, 23.925], [3.63, 9.812, 19.679], [10.196, 2.601, 23.559], [6.71, 7.865, 18.375], [2.179, 2.853, 18.092], [6.742, 1.06, 14.68], [6.421, 9.599, 22.163], [8.944, 6.103, 21.974], [0.222, 0.874, 15.363], [3.487, 0.909, 12.755], [10.361, 7.78, 19.932], [0.16, 10.085, 18.875], [0.297, 3.12, 14.163], [7.589, 4.737, 15.322], [8.916, 4.224, 13.163], [7.816, 6.316, 12.041], [1.913, 4.66, 16.202], [4.274, 8.938, 15.636], [2.991, 6.303, 17.96], [2.786, 2.69, 14.462], [10.201, 8.721, 16.912], [3.463, 4.737, 13.379], [7.904, 0.873, 16.384], [8.002, 9.648, 18.208], [10.339, 7.374, 15.316], [10.366, 9.038, 14.299], [9.857, 2.034, 18.18], [4.041, 2.758, 16.361], [9.114, 9.449, 19.967]]}, "structure_after_r2SCAN": {"cell_angstrom": [10.5, 10.5, 29.0], "elements": "Si Si O O Si O O Si O Si Si Si O O O O Si Si O O O O Si O O O O O Si O Si O O O O O Si O Si O Si O O O O O O O O O Si O Si Si Si Si O Si O O O O O Si Si O O O O O O Si O O O O O O Hf O O O O O Hf O O Hf O Hf O O Hf O O O Hf Hf O Hf Hf O O Hf O O O O Hf Hf O Hf Hf Hf O O O O Hf O O O O O O O Hf O Hf Hf O O Hf O O O O Hf Hf Hf O Hf O O O Pm O O Pm Pm O O O Pm O O O Pm O O Sn O O Pm Sn", "tags": "100111101110010111010010101001011010100111000111111010001110000100111010112212212112222221111121121222211212222121211112221111112122212121211122111111111111111111111", "positions_angstrom": [[5.12, 3.696, 10.865], [10.06, 7.42, 6.112], [2.42, 7.739, 7.251], [3.739, 8.07, 9.557], [0.867, 10.242, 14.254], [0.688, 3.35, 9.373], [6.666, 5.894, 9.742], [6.4, 3.985, 6.659], [3.519, 9.313, 11.869], [0.379, 9.541, 11.513], [8.706, 0.881, 11.669], [7.18, 6.887, 5.806], [9.618, 8.591, 7.164], [0.804, 8.111, 12.02], [2.889, 2.609, 8.175], [0.871, 9.639, 9.96], [0.863, 2.526, 10.776], [7.369, 4.444, 9.443], [6.654, 5.325, 5.716], [1.451, 3.283, 12.063], [2.307, 5.9, 5.455], [6.117, 7.909, 5.075], [4.528, 8.743, 10.812], [0.992, 3.598, 6.649], [4.05, 4.288, 9.822], [8.722, 7.001, 5.246], [10.329, 5.844, 11.415], [6.251, 1.048, 8.222], [8.091, 9.01, 7.529], [4.459, 2.696, 11.886], [3.432, 8.661, 8.101], [1.988, 1.326, 10.361], [1.003, 0.162, 12.636], [0.709, 1.144, 8.096], [6.391, 3.276, 10.014], [4.889, 4.062, 7.228], [8.98, 5.091, 11.825], [2.571, 5.163, 7.929], [4.986, 8.916, 5.7], [2.516, 6.102, 11.738], [1.648, 0.265, 9.106], [0.905, 6.077, 13.771], [0.806, 8.001, 5.208], [0.138, 6.085, 6.873], [6.625, 2.439, 6.077], [3.805, 5.469, 15.139], [7.496, 1.004, 10.61], [5.446, 5.024, 11.85], [9.925, 1.875, 11.211], [8.646, 4.338, 10.404], [6.368, 6.297, 11.286], [2.778, 10.134, 8.093], [1.069, 6.541, 12.179], [1.266, 2.675, 7.984], [3.678, 4.028, 8.295], [6.469, 0.862, 6.598], [5.598, 7.674, 11.451], [2.64, 5.833, 16.168], [8.155, 1.155, 13.164], [7.447, 4.266, 7.858], [7.717, 10.283, 6.542], [4.834, 8.659, 7.307], [3.55, 8.438, 5.014], [6.708, 0.136, 9.511], [1.484, 5.181, 6.703], [7.299, 7.582, 7.292], [2.4, 10.068, 14.658], [7.752, 9.482, 9.021], [9.3, 9.864, 11.559], [5.354, 0.035, 5.673], [5.405, 9.995, 10.199], [2.321, 7.546, 5.636], [2.843, 9.257, 17.877], [5.87, 7.971, 16.447], [3.714, 4.229, 23.77], [6.159, 7.723, 23.818], [4.682, 3.951, 19.231], [6.479, 5.971, 22.006], [7.596, 0.723, 22.286], [6.068, 2.856, 14.595], [3.758, 5.968, 21.81], [8.74, 6.592, 15.273], [2.751, 7.729, 20.012], [9.012, 9.471, 21.809], [7.596, 4.222, 22.292], [8.966, 7.724, 23.767], [3.712, 0.724, 23.761], [2.347, 7.72, 22.288], [6.154, 0.719, 23.811], [0.516, 3.85, 17.623], [5.211, 10.502, 14.0], [6.043, 4.436, 16.702], [6.489, 0.601, 18.096], [7.859, 7.735, 20.138], [8.96, 0.725, 23.762], [9.66, 3.713, 16.115], [1.176, 8.013, 18.191], [10.26, 5.971, 23.395], [0.342, 5.974, 18.075], [2.347, 4.222, 22.292], [5.012, 9.469, 23.39], [6.478, 2.473, 22.004], [1.232, 9.472, 22.008], [6.45, 4.549, 18.575], [8.025, 0.616, 20.11], [6.158, 4.218, 23.822], [5.281, 0.83, 16.511], [9.006, 2.476, 21.81], [5.009, 5.97, 23.398], [2.344, 0.723, 22.29], [3.757, 2.479, 21.811], [9.354, 5.959, 19.596], [7.599, 7.721, 22.291], [3.27, 2.486, 19.592], [1.228, 5.971, 22.001], [7.149, 2.517, 18.47], [5.608, 9.306, 18.914], [1.892, 7.289, 16.028], [8.796, 2.515, 19.652], [8.964, 4.229, 23.768], [3.76, 9.469, 21.805], [1.227, 2.472, 22.0], [2.463, 0.695, 20.21], [7.966, 6.004, 18.117], [2.416, 4.3, 20.218], [10.156, 4.04, 19.488], [9.715, 0.161, 16.955], [4.731, 1.111, 19.128], [10.259, 9.471, 23.397], [3.653, 5.838, 19.633], [0.909, 7.719, 23.818], [0.903, 0.723, 23.819], [5.009, 2.472, 23.396], [5.521, 6.394, 19.106], [0.907, 4.219, 23.818], [7.79, 4.309, 20.192], [3.716, 7.722, 23.76], [3.74, 9.714, 19.596], [10.258, 2.472, 23.394], [6.738, 7.749, 18.124], [2.302, 2.772, 17.867], [6.733, 1.066, 14.609], [6.483, 9.47, 21.998], [9.006, 5.973, 21.809], [0.209, 0.908, 15.23], [3.428, 0.836, 12.744], [10.42, 7.697, 19.83], [0.192, 9.961, 18.743], [0.489, 3.188, 14.266], [7.777, 4.657, 15.172], [9.104, 4.166, 13.15], [7.746, 6.165, 12.13], [1.622, 4.581, 16.002], [4.206, 9.33, 15.817], [3.089, 5.937, 17.732], [2.816, 2.67, 14.345], [10.386, 8.643, 16.749], [3.363, 4.578, 13.034], [7.897, 0.755, 16.292], [8.065, 9.499, 18.022], [10.489, 7.321, 15.142], [10.317, 9.043, 14.227], [9.932, 1.884, 18.084], [4.214, 3.049, 16.096], [9.132, 9.316, 19.8]]}, "notes_on_the_results": {"known_limit": "Where our DFT code holds a lanthanide's 4f shell in the core, it uses pslibrary's PAW files with an added f projector. That projector was set by agreement with VASP, so a repeat in VASP isn't wholly independent. "}, "run_times": ["melt and quench of 2 cells with the learned potential PET-MAD, 64 runs (165 atoms): 2,199 to 6,314 s each on 4 vCPUs (AMD EPYC, Intel Xeon).", "r²SCAN relaxation in our DFT code, 126 runs (165 atoms): 157 to 1,215 s each on 16 vCPUs (AMD EPYC, Intel Xeon).", "HSE06 single point in our DFT code, 4 runs (165 atoms): 413 to 1,012 s each on 16 vCPUs (AMD EPYC, Intel Xeon)."]}